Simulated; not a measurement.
{"formula": "C18H13FO2", "space_group": "P2_1", "property": "Bader charges", "method": {"name": "r²SCAN+rVV10, with Bader's analysis of the density", "program": "our DFT code", "known_error": "In our tests on over 100 crystals, our DFT code's and VASP's mean charges of an element differed by 0.01 e in the median, and by about 0.3 e at most, in perchlorates, where our DFT code's match a calculation with all the electrons."}, "notes": ["Sites are numbered by element in the order of the structure's list, and are given only where an element's atoms differ by 0.05 e or more.", "A Bader charge is not an oxidation state: in a salt it's usually smaller, and in an alloy it also counts how the atoms share the space.", "Our own script averages the atoms' charges, and gives any maximum of the density on a bond between two like atoms of a non-metal or metalloid to those atoms.", "The remaining notes are on the crystal's structure and ground state.", "In a crystal of molecules, the gap in r²SCAN+rVV10 was typically 35 to 45% narrower than by G₀W₀ in our tests."], "values": {"mean_charges_e": {"C": 0.09, "H": 0.11, "O": -1.22, "F": -0.7}, "charges_of_unlike_sites_e": {"C1": -0.02, "C2": -0.04, "C3": -0.05, "C4": -0.03, "C5": 0.99, "C6": -0.03, "C7": -0.04, "C8": -0.01, "C9": 0.56, "C10": -0.04, "C11": -0.01, "C12": 0.0, "C13": -0.03, "C14": -0.03, "C15": 0.0, "C16": -0.02, "C17": 0.02, "C18": 0.43, "H1": 0.1, "H2": 0.07, "H3": 0.06, "H4": 0.64, "H5": 0.07, "H6": 0.05, "H7": 0.05, "H8": 0.06, "H9": 0.07, "H10": 0.07, "H11": 0.1, "H12": 0.06, "H13": 0.08}, "mean_basin_volumes_Å3": {"C": 10.4, "H": 6.0, "O": 16.2, "F": 16.8}}, "structure": {"cell": {"a": 9.014, "b": 6.147, "c": 11.929, "beta": 104.12}, "sites": [["C", "2a", 0.0122, -0.0252, 0.3286], ["C", "2a", 0.0417, 0.0713, 0.2313], ["C", "2a", 0.081, 0.0561, 0.4378], ["C", "2a", 0.1417, 0.2489, 0.2423], ["C", "2a", 0.17, 0.3445, 0.1356], ["C", "2a", 0.1808, 0.2323, 0.4496], ["C", "2a", 0.2115, 0.3286, 0.3525], ["C", "2a", 0.2357, 0.8209, 0.9983], ["C", "2a", 0.2378, 0.9071, 0.892], ["C", "2a", 0.2875, 0.5247, 0.1465], ["C", "2a", 0.3009, 0.6164, 0.0329], ["C", "2a", 0.3085, 0.7909, 0.816], ["C", "2a", 0.3124, 0.8731, 0.7065], ["C", "2a", 0.3708, 0.5, 0.9615], ["C", "2a", 0.3752, 0.584, 0.8522], ["C", "2a", 0.3795, 0.7575, 0.6332], ["C", "2a", 0.4432, 0.4668, 0.7757], ["C", "2a", 0.4441, 0.555, 0.6709], ["H", "2a", -0.0134, 0.0132, 0.1454], ["H", "2a", 0.0655, 0.3375, 0.6816], ["H", "2a", 0.0568, -0.0185, 0.5138], ["H", "2a", 0.1448, 0.1761, 0.918], ["H", "2a", 0.1789, 0.9094, 0.0543], ["H", "2a", 0.2345, 0.2958, 0.5345], ["H", "2a", 0.2591, 0.6526, 0.2017], ["H", "2a", 0.2898, 0.4651, 0.3634], ["H", "2a", 0.2621, 0.031, 0.6811], ["H", "2a", 0.3967, 0.455, 0.1948], ["H", "2a", 0.3837, 0.8189, 0.549], ["H", "2a", 0.4211, 0.3419, 0.9872], ["H", "2a", 0.4923, 0.3081, 0.8001], ["O", "2a", 0.1016, 0.274, 0.0409], ["O", "2a", 0.1716, 0.0986, 0.8537], ["F", "2a", 0.4905, 0.9409, 0.4017]], "relaxed_in": "r²SCAN+rVV10", "starting_structure": "a measured one from the Crystallography Open Database"}, "ground_state": {"method": "r²SCAN+rVV10", "program": "our DFT code", "energy_above_hull_meV_per_atom": 197, "magnetic_order": "none"}, "notes_on_the_results": {"notes": ["The basins leave out 2% of the cell, where the density is under 0.001 electrons per bohr³.", "The remaining notes are on the crystal's structure and ground state.", "Its volume ends 6% smaller than in the measured structure from which it began. The calculation leaves out thermal and zero-point expansion."]}, "run_times": {"this_property": ["Our DFT code, r²SCAN+rVV10 single point with Bader charges (68 atoms, 60 k-points): 61 s on 16 vCPUs (Intel Xeon)."]}}